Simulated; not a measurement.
{"formula": "V2NiCu", "space_group": "P4/mmm", "property": "optical response and colour of a metal", "method": {"name": "r²SCAN", "program": "dft", "known_error": "In our tests on 21 metals, its reflectance near 633 nm missed the measured one by 4 percentage points in the median, but by 19 to 28 in copper, TiN and AuAl₂, and in an earlier test by 38 in VN."}, "notes": ["The spectrum is that of independent particles, without local fields or spin–orbit coupling. The free electrons' damping isn't calculated, but taken as 0.1 eV. The transitions between bands are smeared by 0.1 eV, and their lifetimes, which would smooth peaks and dips, are left out.", "A reflectance is a flat surface's at normal incidence, and the colour is that of its mirror reflection in daylight. They and ε are means over polarisations. The film is free-standing and has that mean ε, and the sunlight is AM1.5G. The sphere is far smaller than the wavelength, and a value for a range is a mean over photon energy. The dip is the lowest clear local minimum from 390 to 750 nm, and its place is only rough.", "r²SCAN puts the filled d bands of Cu too high, so any transitions from them begin too low, in a true metal by some tenths of an eV. These are the figures of the magnetic order that is given, and can change much with that order. The plasma energy and colour can be far off if the moments are false.", "The lowest plasmon is taken as the first energy at which ε₁ rises through zero with an ε₂ under 2, or under 5 if that zero is sharp. The strongest peak of energy loss can lie far higher. Over 8 eV ε₁ often grazes zero, so the plasmon can be many eV wide, and another zero could have counted. Its energy hasn't been tested against measurement.", "The remaining notes are on the crystal's structure and ground state.", "r²SCAN can give a metal moments that are too large, or that the real one lacks, and can choose the wrong order."], "values": {"unscreened_plasma_energy_of_free_electrons_eV": 4.2, "least_unscreened_plasma_energy_over_polarisations_eV": 3.88, "polarisation_of_plasmon_and_onset": "across c", "lowest_plasmon_eV": 14.14, "interband_onset_eV": null, "reflectance_percent": {"450 nm": 57, "550 nm": 51, "633 nm": 57, "650 nm": 58}, "permittivity_at_633_nm": {"ε1": -1.7, "ε2": 22}, "dip_in_reflectance": {"wavelength_nm": 540, "reflectance_percent": 51}, "interband_ε2": {"0.5 eV": 87, "0.75 eV": 56, "1 eV": 39, "1.25 eV": 35, "1.5 eV": 29, "2 eV": 22, "3 eV": 22, "5 eV": 8.9}, "plasmonic_quality_−ε1/ε2_at_633_nm": 0.07, "colour_CIELAB": {"L*": 78, "a*": 5, "b*": -4, "C*": 6}, "sunlight_absorbed_by_an_opaque_piece_percent": 38, "daylight_through_a_10_nm_film_percent": 21, "width_of_hyperbolic_range_eV": 0.0, "absorption_of_a_small_sphere_in_water_um2_per_um3": {"400 to 700 nm": 11, "700 to 1350 nm": 4.7}, "mean_interband_ε2_from_800_to_2500_nm": 45}, "structure": {"cell": {"a": 2.531, "c": 7.558}, "sites": [["V", "2g", 0, 0, 0.2417], ["Ni", "1c", 0.5, 0.5, 0], ["Cu", "1d", 0.5, 0.5, 0.5]], "relaxed_in": "r²SCAN", "starting_structure": "a calculated one from the Alexandria database"}, "ground_state": {"method": "r²SCAN", "program": "dft", "energy_above_hull_meV_per_atom": 95, "magnetic_order": "antiferromagnetic"}, "notes_on_the_results": {"notes": ["The free electrons' plasma energy is 4.20 eV (4.4 across c and 3.9 along c). The plasmon is given for light polarised across c, where the crystal conducts best. That polarisation's ε₁ first rises through zero at 2.12 eV, but with an ε₂ of 22 that is too damped to count as a plasmon. The lowest zero that is sharp, or has little loss, is the plasmon at 14.14 eV.", "Up to 8 eV, the mean ε₂ of the transitions between bands has a local peak of 25 at 2.7 eV. For light polarised across c, the ε₂ of the transitions between bands is already over 1 at 0.3 eV, the lowest energy that is looked at, so no onset is given. A clear window, in which it stays under 1 just above the plasmon, is looked for only where the plasmon lies under 5 eV.", "At 633 nm, by axis, ε is −2.6 + 24i across c and 0.30 + 19i along c. Depending on the polarisation, it reflects 59% across c and 53% along c, a contrast of 6 points.", "The absorption of a small sphere of it in water has no strong, clear peak between 0.5 and 5 eV, but rises to 60 μm² per μm³ by 5 eV. The sphere's plasmon needs ε₁ near −3.5 and a small ε₂.", "From 1.49 eV to 1.81 eV, ε₁ is negative for one polarisation and positive for another, and that is the widest of several such stretches. But to count as hyperbolic it has to be larger in size than ε₂ in both, and no such range is 0.05 eV wide. Within that stretch it comes nearest at 1.60 eV, where ε is −5.4 + 32i across c and 2.1 + 21i along c."]}, "run_times": {"this_property": ["r²SCAN single point with independent-particle optics (8 atoms, 2,028 k-points, 1,014-point k-mesh for the optics, 127 bands, k·p interpolation between the k-points, spin-polarised): 56 s on 16 vCPUs (AMD EPYC)."]}}